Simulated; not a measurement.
{"material": "amorphous Zn₅₃In₄₇ oxide", "family": "amorphous oxide semiconductors", "design": {"base": "Zn", "second": "In", "second_percent": 47, "third": null, "third_percent": 0, "fourth": null, "fourth_percent": 0}, "nominal_atomic_percent": {"In": 21.03, "O": 55.26, "Zn": 23.71}, "method": "One cell of this glass, which learned potentials quenched from the melt and DFT then relaxed. One cell's values scatter about the glass's. Springs kept the hot anions from pairing. So fast a quench leaves more disorder than a real glass has, and the composition may really crystallise or unmix. VASP then calculated the cells in r²SCAN+rVV10 at one k-point, without spin. A cell counts as relaxed if no force is over 0.15 eV/Å. A learned potential proposes how the ions follow a strain or a field, and directions in which it slides are pinned. That can leave one cell's modulus a fifth too high. The moduli are Voigt's averages, an upper bound. Neighbours are counted within 1.32 times the cation's usual distance to its three nearest anions, and their means are over the cations. The mean bond length averages each kind of bond's median. The formation energy is from the elements' crystals and molecules, whose runs had their own cutoff and k-meshes, with no correction. The electrons' responses are plain r²SCAN's. ε∞ is from our DFT code, by perturbation theory on a 3×3×3 mesh, with the cells as VASP had relaxed them. The ions' part of κ is VASP's, with Born charges from a finite field at one k-point. The spectrum is VASP's, of independent electrons on a 3×3×3 mesh, with the empty bands raised by HSE06's shift. Tauc's line is fitted where α is 30,000 to 200,000 per cm, and no gap is given where it ends well below the cells' lowest transitions. The index is at 633 nm, from our DFT code's ε∞, with that spectrum's dispersion.", "check_against_measurements": {"summary": "Against measurements on dense films and bulk glasses of oxides and oxynitrides, this method's mean error, and its root-mean-square error in a change, were: density 1% low and 5% (45 cases); Young's modulus 18% low and 21% (29 cases); index 1% high and 3% (34 cases); dielectric constant κ 3% low and 37% (76 cases); Tauc gap 13% low and 23% (31 cases, and 1 with no value). Over amorphous materials of all sorts, they were 1% high and 2% for 50 bond lengths, and 1% high and 13% for 53 coordination numbers. No formation energy or thermal conductivity was compared. Those cases had ε∞ from VASP's finite field at one k-point, so the index and κ with our DFT code's ε∞ haven't been compared with measurements.", "properties": {"density": {"bar": "met", "least_change_taken_as_resolved": "12%"}, "Young's modulus": {"bar": "missed, with an error in a change of 21% (23% among films), against a bar of 11% and 64% for predicting no change", "least_change_taken_as_resolved": "26%"}, "refractive index": {"bar": "missed, with an error in a change of 4.1% among films, against a bar of 3.5% and 19% for predicting no change", "least_change_taken_as_resolved": "7%"}, "dielectric constant κ": {"bar": "missed, with an error in a change of 37% (45% among films), against a bar of 15% and 90% for predicting no change", "least_change_taken_as_resolved": "57%"}, "mean bond length": {"bar": "missed, with an error in a change of 2.7% among films, against a bar of 2% and 22% for predicting no change", "least_change_taken_as_resolved": "4%"}, "mean coordination number": {"bar": "missed, with an error in a change of 13% (15% among films), against a bar of 10% and 69% for predicting no change", "least_change_taken_as_resolved": "17%"}}}, "atoms_in_the_cell": {"In": 22, "O": 57, "Zn": 24}, "density_g_per_cm3": 6.433, "youngs_modulus_gpa": 116.925, "mean_coordination": 4.87, "mean_bond_length_angstrom": 2.085, "formation_energy_ev_per_atom": -1.669, "static_dielectric_constant": 14.244, "refractive_index": 2.256, "bulk_modulus_gpa": 126.124, "shear_modulus_gpa": 43.451, "electronic_dielectric_constant": 4.605, "hse06_gap_between_levels_at_gamma_ev": 2.059, "failures": [], "structure_from_the_learned_potential": {"cubic_cell_side_angstrom": 10.927, "positions_angstrom": {"In": [[6.556, 10.282, 0.441], [2.0, 0.883, 8.083], [9.498, 7.423, 4.067], [3.969, 3.337, 6.014], [8.647, 8.736, 9.263], [1.566, 1.126, 1.864], [6.023, 6.722, 9.848], [8.889, 6.687, 0.86], [6.695, 7.439, 6.035], [1.083, 4.204, 7.714], [1.13, 6.977, 1.79], [9.211, 6.274, 7.76], [0.523, 4.101, 2.761], [7.56, 4.319, 2.749], [6.207, 7.645, 2.354], [9.875, 3.757, 0.206], [6.146, 0.665, 8.084], [2.25, 3.768, 10.843], [7.023, 1.868, 5.399], [0.742, 8.425, 6.753], [3.862, 0.794, 10.566], [6.587, 3.235, 10.798]], "O": [[7.912, 6.463, 2.788], [5.89, 1.325, 10.236], [5.272, 7.364, 4.169], [3.149, 4.695, 4.713], [7.891, 4.796, 0.527], [5.616, 5.559, 6.336], [2.62, 8.396, 2.273], [9.604, 6.911, 9.779], [8.711, 4.236, 7.557], [4.974, 6.83, 0.859], [5.962, 0.035, 5.906], [7.794, 3.665, 4.767], [6.748, 2.457, 1.862], [4.137, 7.395, 9.162], [4.364, 3.772, 0.186], [0.356, 2.232, 8.089], [5.439, 4.553, 2.888], [1.381, 2.401, 3.537], [3.167, 4.643, 7.652], [5.032, 2.166, 4.542], [2.277, 5.137, 1.615], [3.724, 1.138, 1.831], [0.671, 4.603, 9.718], [7.349, 7.293, 8.171], [9.431, 3.249, 2.371], [4.51, 9.751, 0.306], [1.851, 0.216, 10.829], [0.355, 6.047, 3.692], [4.141, 0.047, 8.461], [8.313, 0.611, 4.125], [2.962, 2.377, 9.344], [0.357, 4.039, 5.74], [9.728, 8.987, 7.461], [8.139, 1.239, 7.211], [1.797, 9.651, 8.145], [7.883, 8.634, 4.803], [0.065, 8.821, 4.763], [6.083, 4.692, 9.233], [8.707, 2.456, 10.01], [0.725, 2.771, 0.882], [6.034, 9.746, 2.54], [10.594, 5.48, 1.15], [10.12, 9.944, 10.293], [8.807, 6.274, 5.704], [10.099, 8.048, 2.014], [0.399, 6.416, 7.63], [0.268, 10.64, 2.661], [7.436, 10.398, 9.354], [1.578, 7.78, 10.706], [5.613, 2.698, 7.316], [2.724, 1.631, 6.242], [2.419, 7.329, 5.973], [10.921, 0.494, 5.906], [3.297, 10.08, 4.234], [4.857, 8.302, 6.706], [7.317, 8.074, 0.177], [8.411, 0.085, 1.153]], "Zn": [[4.125, 0.525, 5.275], [8.423, 1.549, 2.421], [4.017, 10.031, 2.329], [0.628, 6.547, 9.643], [1.538, 9.339, 3.593], [4.859, 5.507, 4.452], [1.616, 5.743, 5.124], [1.09, 9.574, 10.051], [0.933, 2.075, 5.359], [3.518, 8.031, 0.131], [9.971, 9.834, 1.359], [6.887, 10.145, 4.277], [8.992, 0.604, 10.237], [4.395, 3.691, 8.929], [3.914, 6.497, 7.266], [9.365, 4.353, 5.574], [3.904, 9.108, 8.207], [9.373, 2.491, 8.114], [10.121, 10.727, 4.321], [6.759, 4.364, 7.374], [4.208, 5.19, 1.569], [9.431, 10.775, 6.911], [3.839, 8.391, 5.036], [4.919, 2.514, 2.633]]}}, "structure_relaxed_by_dft": {"cubic_cell_side_angstrom": 10.893, "positions_angstrom": {"In": [[6.541, 10.269, 0.445], [1.983, 0.873, 8.051], [9.466, 7.401, 4.055], [3.96, 3.345, 5.981], [8.605, 8.701, 9.238], [1.559, 1.12, 1.855], [5.993, 6.693, 9.814], [8.865, 6.671, 0.853], [6.681, 7.406, 6.016], [1.077, 4.178, 7.681], [1.122, 6.952, 1.792], [9.193, 6.266, 7.73], [0.529, 4.084, 2.774], [7.539, 4.31, 2.745], [6.194, 7.628, 2.343], [9.852, 3.755, 0.193], [6.119, 0.658, 8.057], [2.238, 3.766, 10.799], [6.997, 1.864, 5.381], [0.742, 8.407, 6.726], [3.842, 0.792, 10.526], [6.572, 3.226, 10.762]], "O": [[7.892, 6.447, 2.785], [5.87, 1.324, 10.2], [5.265, 7.364, 4.162], [3.113, 4.678, 4.67], [7.862, 4.794, 0.52], [5.579, 5.529, 6.306], [2.629, 8.359, 2.263], [9.587, 6.887, 9.746], [8.693, 4.233, 7.54], [4.968, 6.804, 0.853], [5.942, 0.031, 5.9], [7.754, 3.66, 4.763], [6.737, 2.443, 1.858], [4.102, 7.348, 9.141], [4.355, 3.74, 0.196], [0.346, 2.217, 8.064], [5.435, 4.547, 2.883], [1.369, 2.37, 3.53], [3.148, 4.62, 7.618], [5.015, 2.166, 4.528], [2.269, 5.118, 1.607], [3.71, 1.132, 1.818], [0.655, 4.59, 9.679], [7.311, 7.259, 8.155], [9.409, 3.254, 2.371], [4.504, 9.724, 0.295], [1.832, 0.212, 10.796], [0.345, 6.038, 3.688], [4.116, 0.048, 8.435], [8.301, 0.617, 4.131], [2.936, 2.374, 9.311], [0.35, 4.011, 5.706], [9.683, 8.92, 7.43], [8.11, 1.238, 7.185], [1.792, 9.613, 8.114], [7.872, 8.618, 4.799], [0.066, 8.783, 4.746], [6.063, 4.674, 9.202], [8.668, 2.456, 9.981], [0.722, 2.763, 0.881], [6.018, 9.728, 2.53], [10.562, 5.467, 1.156], [10.087, 9.914, 10.236], [8.758, 6.253, 5.685], [10.071, 8.028, 2.008], [0.416, 6.383, 7.58], [0.266, 10.605, 2.654], [7.408, 10.367, 9.318], [1.57, 7.748, 10.686], [5.595, 2.688, 7.294], [2.717, 1.645, 6.231], [2.426, 7.326, 5.961], [0.017, 0.441, 5.923], [3.272, 10.061, 4.222], [4.866, 8.285, 6.707], [7.296, 8.061, 0.183], [8.398, 0.09, 1.146]], "Zn": [[4.108, 0.526, 5.273], [8.424, 1.548, 2.421], [4.01, 10.012, 2.327], [0.648, 6.535, 9.584], [1.537, 9.307, 3.587], [4.815, 5.515, 4.418], [1.605, 5.75, 5.125], [1.089, 9.531, 10.014], [0.913, 2.042, 5.348], [3.502, 8.009, 0.161], [9.955, 9.804, 1.338], [6.863, 10.118, 4.263], [8.97, 0.61, 10.187], [4.389, 3.657, 8.886], [3.897, 6.474, 7.246], [9.338, 4.331, 5.552], [3.883, 9.07, 8.197], [9.336, 2.483, 8.08], [10.095, 10.685, 4.309], [6.746, 4.353, 7.345], [4.195, 5.169, 1.57], [9.37, 10.714, 6.884], [3.842, 8.393, 5.039], [4.906, 2.501, 2.618]]}}, "run_times": ["r²SCAN response to a field in our DFT code, 4 runs (96 to 103 atoms): 29 to 35 s each on one H100."]}